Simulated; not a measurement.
{"formula": "IrTe8I5", "space_group": "P-1", "property": "refractive index and optical absorption", "method": {"name": "r²SCAN+rVV10 by independent particles, moved to HSE06's gap, without excitons, local fields, phonons or spin–orbit coupling", "program": "dft", "known_error": "In our tests on 54 crystals with direct gaps over 1.2 eV, it missed the refractive index measured below the gap by 3% on average, while Abbe numbers were about a quarter too high, and absorption near the edge was often only half the measured."}, "notes": ["The onsets share the error of HSE06's gap. In our tests on nine compounds of Pd, Pt or Ir without moments, none an oxide, fluoride or chloride, HSE06 missed the measured gap by 0.3 eV on average, either way.", "Coordinates of k are in the reciprocal axes of the conventional cell.", "The remaining notes are on the crystal's structure and ground state.", "With spin–orbit coupling a gap in r²SCAN+rVV10 is usually too narrow, so it needn't be nearer the real one than the gap without."], "caution": "Some of these results are doubtful; see the notes after them.", "values": {"refractive_index_at_long_wavelengths": 3.68, "electronic_permittivity": 13.6, "refractive_index_at_589_nm": 4.88, "refractive_index_at_589_nm_by_polarisation": {"nearly perpendicular to the bc plane": 4.7, "at 39° from b": 4.65, "at 27° from c": 5.36}, "birefringence_at_long_wavelengths": 0.643, "birefringence_at_589_nm": 0.71, "abbe_number": null, "onset_of_direct_absorption_at_1_per_μm_eV": 1.42, "onset_above_band_gap_eV": 0.06, "onset_of_direct_absorption_at_10_per_μm_eV": 1.7, "direct_absorption_at_589_nm_per_μm": 35, "efficiency_of_an_ideal_solar_cell_0.5_μm_thick_by_direct_absorption_percent": 31.4}, "structure": {"cell": {"a": 9.714, "b": 10.201, "c": 11.39, "alpha": 102.44, "beta": 113.06, "gamma": 92.18}, "sites": [["Ir", "2i", 0.1955, 0.1294, 0.1093], ["Te", "2i", 0.0494, 0.8532, 0.2745], ["Te", "2i", 0.069, 0.9373, 0.879], ["Te", "2i", 0.0772, 0.3186, 0.9839], ["Te", "2i", 0.2167, 0.7228, 0.007], ["Te", "2i", 0.303, 0.3136, 0.3405], ["Te", "2i", 0.31, 0.9375, 0.2351], ["Te", "2i", 0.3903, 0.0259, 0.8199], ["Te", "2i", 0.454, 0.1813, 0.0807], ["I", "2i", 0.0289, 0.4442, 0.3082], ["I", "2i", 0.2102, 0.1312, 0.4966], ["I", "2i", 0.3091, 0.3687, 0.8653], ["I", "2i", 0.379, 0.7721, 0.5699], ["I", "2i", 0.4231, 0.5285, 0.2655]], "relaxed_in": "r²SCAN+rVV10", "starting_structure": "a calculated one from the Materials Project"}, "ground_state": {"method": "r²SCAN+rVV10", "program": "dft", "energy_above_hull_meV_per_atom": 5, "magnetic_order": "none"}, "notes_on_the_results": {"notes": ["Every transition is moved up by 0.33 eV, which makes the least direct gap 1.39 eV, as in HSE06. The band gap in HSE06 is 1.36 eV, and without phonons nothing is absorbed between the two.", "The transition across r²SCAN+rVV10's least direct gap, at the zone-boundary point k = (0.5, 0, −0.5), is allowed: its Kane energy 2|p|²/m is 1.38 eV, as a mean over polarisations. That is summed over the 2 transitions within about 0.03 eV of the lowest.", "Some polarisation reaches 1 per μm at 1.39 eV, and at 1.74 eV all of them do, a spread of 0.34 eV. The first polarisation lies at 24° from a and the last at 45° from c, 78° apart.", "Up to 8 eV, the mean ε₂, smoothed by 0.1 eV, has a peak of 20 at 3.2 eV.", "Light of 589 nm lies above the direct gap, so the index there is the real part of a complex one, which we haven't tested and which can change fast with the wavelength. The mean index doesn't rise from 656 nm to 486, where it is 4.85 and 4.15, so it has no Abbe number.", "Sunlight (AM1.5G) offers 34.3 mA/cm² above the band gap of 1.36 eV, of which a film 500 nm thick on a mirror, with no reflection at its front, absorbs 32.0. With only the radiative loss of a perfect absorber with that gap, a film's efficiency would be 31.4%.", "Local fields would lower the index and the absorption most for light polarised perpendicular to its chains. If p, d or f levels of Ir, Te and I form a band edge, spin–orbit coupling mixes them, which can shrink the spread between polarisations.", "Spin–orbit coupling, which is left out, narrows the least direct gap by 0.19 eV, and may move the onsets by as much.", "The remaining notes are on the crystal's structure and ground state.", "The ground state's band edges weren't searched for again with spin–orbit coupling, so its gap with that may be too wide.", "In our tests on compounds of Rh, Ir, Pd, Pt or Au with oxygen or a halogen, so narrow a gap in r²SCAN+rVV10 was typically 45 to 65% narrower than HSE06's, which may itself be too wide."]}, "run_times": {"this_property": ["HSE06 single point with band energies (28 atoms, 8 k-points, bands at 6 k-points): 1.9 min on 32 vCPUs (Intel Xeon).", "r²SCAN+rVV10 single point with independent-particle optics (28 atoms, 18 k-points, 410 bands, k·p interpolation between the k-points): 1.7 min on 16 vCPUs (Intel Xeon).", "r²SCAN+rVV10 single point with independent-particle optics (28 atoms, 18 k-points, 1 k-point for the optics, 57 empty bands): 93 s on 16 vCPUs (Intel Xeon).", "Together these used 1.9 vCPU-hours."]}}